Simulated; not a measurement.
{"formula": "Bi4O4Se3", "space_group": "Amm2", "property": "surface energy and band edges", "of": {"face": "(0 1 1)", "terminations": ["half a plane of Se, with O at 0.87 Å beneath it as cut", "half a plane of Se, with Se at 0.21 Å beneath it as cut"]}, "method": {"name": "r²SCAN on a slab", "program": "dft"}, "notes": ["The cut leaves half of one plane on each side, and a face that ends in a whole plane can have very different values.", "The slab's two sides differ, so its energy and stress are their means, and any pair of numbers is in the order of the terminations.", "The slab is bare and stoichiometric. A learned potential (PET-OMat) chose its cut and starting positions, from which r²SCAN relaxed it, with its middle held.", "The values leave out spin–orbit coupling.", "The remaining notes are on the crystal's structure and ground state.", "The ground state's two gaps alone don't show whether spin–orbit coupling has inverted the bands.", "Without spin–orbit coupling, the gap in r²SCAN of a compound of Pb, Bi or Po can be far wider than the real one, as it is in PbTe and Bi₂Te₃.", "With spin–orbit coupling a gap in r²SCAN is usually too narrow, unless the bands are inverted, so it needn't be nearer the real one than the gap without."], "caution": "Some of these results are doubtful; see the notes after them.", "structure": {"cell": {"a": 8.379, "b": 3.923, "c": 13.282}, "sites": [["Bi", "2a", 0, 0, 0], ["Bi", "2b", 0.5, 0, 0.0165], ["Bi", "4c", 0.2324, 0, 0.6879], ["O", "2a", 0, 0, 0.5824], ["O", "2b", 0.5, 0, 0.612], ["O", "4c", 0.2402, 0, 0.0848], ["Se", "2a", 0, 0, 0.2969], ["Se", "4c", 0.3542, 0, 0.3516]], "relaxed_in": "r²SCAN", "starting_structure": "a calculated one, made by putting other elements into a structure from the Materials Project or the Crystallography Open Database and relaxing it with the learned potential PET-OMat", "slab": {"atoms": 110, "thickness_A": 18.8, "surface_cell": {"a": 8.38, "b": 13.85, "gamma": 90.0}}}, "values": {"mean_surface_energy_J_per_m2": null, "ionisation_energy_eV": null, "electron_affinity_eV": null}, "ground_state": {"method": "r²SCAN", "program": "dft", "energy_above_hull_meV_per_atom": 49, "magnetic_order": "none"}, "notes_on_the_results": {"notes": ["More than 3.5 Å below the face, neighbouring atoms move 1.0 Å against each other as the slab relaxes, so it may no longer be a piece of this crystal. So its figures are unreliable, and none is given as a value.", "The cut breaks 12.1 Bi–Se (3.10 to 3.34 Å), 6.9 Bi–O (2.25 to 2.39 Å) and 3.4 Se–Se (2.44 to 3.06 Å) bonds per nm², for the two new faces together."], "on_the_method": {"known_error": "None applies, since it gives no value."}}, "run_times": {"this_property": ["The learned potential PET-OMat, first guess at the structure, which DFT may not use (11 atoms): 10 s on 4 vCPUs (AMD EPYC).", "The learned potential PET-OMat, screening and relaxations of candidate slabs, 5 runs (at most 128 atoms): from 65 s (1 face) to 5.3 min (13 faces) on 16 vCPUs (AMD EPYC), summing to 10 min.", "r²SCAN single point, 34 runs: from 13 s (22 atoms, 120 k-points) to 5.8 min (110 atoms, 28 k-points, cell with vacuum) on 16 vCPUs (AMD EPYC), summing to 50 min.", "r²SCAN single point, 7 runs: from 35 s (11 atoms, 320 k-points) to 72 s (11 atoms, 208 k-points) on 4 vCPUs, summing to 5.5 min.", "r²SCAN relaxation in a fixed cell, 7 runs (cell with vacuum): from 39 s (22 atoms, 18 k-points, 8 steps) to 8.4 min (110 atoms, 6 k-points, 13 steps) on 16 vCPUs (AMD EPYC), summing to 17 min.", "r²SCAN single point with band energies, 3 runs (cell with vacuum): from 62 s (33 atoms, 24 k-points, bands at 24 k-points) to 6.3 min (110 atoms, 12 k-points, bands at 17 k-points) on 16 vCPUs (AMD EPYC), summing to 8.5 min.", "r²SCAN single point with band energies, 2 runs (11 atoms, bands at 1 k-point): 23 s (96 k-points) and 25 s (80 k-points) on 4 vCPUs (AMD EPYC).", "HSE06 single point with band energies (11 atoms, 80 k-points, bands at 5 k-points): 1.8 min on 16 vCPUs (AMD EPYC).", "HSE06 single point, 2 runs (22 atoms, 10 k-points, cell with vacuum): 10 to 12 min each on 16 vCPUs (AMD EPYC).", "Together these used 30 vCPU-hours.", "These runs were for 11 cuts of its faces together."]}}